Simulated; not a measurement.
{"formula": "Y6Co2Zn", "space_group": "Immm", "property": "surface energy and work function", "of": {"face": "(1 0 1)", "terminations": ["Zn, with YCo at 0.77 Å beneath it as cut", "YCo, with 2 Y at 0.69 Å beneath it as cut"]}, "method": {"name": "r²SCAN on a slab", "program": "dft", "known_error": "In our r²SCAN tests on four faces of Fe and Ni, work functions were 0.25 to 1.0 eV too low, and Fe's mean surface energy matched measurement; other magnets' are untested."}, "notes": ["The slab was started in the crystal's magnetic order, and no other was tried at the face.", "The surface stress is rough: in our test on one face of a metal, it went from 0.8 to 1.9 N/m with the mesh and the thickness.", "The moments are sizes, for each element's outermost atoms, however deep those lie. Each is within a sphere whose radius is about 0.4 of its atom's shortest bond, so a change in that bond at the face changes the value by that alone.", "The cut breaks 18.3 Y–Y (3.52 to 3.63 Å), 9.1 Y–Zn (3.32 to 3.66 Å), 6.1 Y–Co (2.88 Å) and 1.5 Co–Co (2.16 Å) bonds per nm², for the two new faces together.", "The slab's two sides differ, so its energy and stress are their means, and any pair of numbers is in the order of the terminations.", "The slab is bare and stoichiometric. A learned potential (PET-OMat) chose its cut and starting positions, from which r²SCAN relaxed it, with its middle held. A reconstruction may have been missed, and no other thickness was tried.", "The remaining notes are on the crystal's structure and ground state.", "r²SCAN puts the magnetic metals Cr, Fe and Co too low in energy beside many of their compounds, so one that has been made can seem unstable, most of all where that element is among its competing phases.", "r²SCAN can give a metal moments that are too large, or that the real one lacks, and can choose the wrong order."], "caution": "The crystal's structure or ground state is in some doubt; see the notes after the results.", "values": {"mean_surface_energy_J_per_m2": 1.16, "work_function_eV": [3.52, 3.35], "mean_tensile_surface_stress_averaged_over_directions_N_per_m": 0.8, "outer_atoms_move_out_from_slab_middle_A": [{"Zn": -0.54}, {"Y": 0.1, "Co": -0.36}], "moment_within_spheres_of_topmost_atoms_μB": [{"Co": 1.19}, {"Co": 1.34}], "their_moment_within_spheres_in_the_crystal_μB": [{"Co": 1.21}, {"Co": 1.21}]}, "structure": {"cell": {"a": 9.391, "b": 9.601, "c": 9.925}, "sites": [["Y", "8l", 0, 0.2986, 0.2279], ["Y", "8m", 0.2019, 0, 0.1802], ["Y", "8n", 0.285, 0.3177, 0], ["Co", "4g", 0, 0.1184, 0], ["Co", "4i", 0, 0, 0.3911], ["Zn", "2b", 0, 0.5, 0.5], ["Zn", "2d", 0.5, 0, 0.5]], "relaxed_in": "r²SCAN", "starting_structure": "a calculated one from the Open Quantum Materials Database", "slab": {"atoms": 72, "thickness_A": 13.6, "surface_cell": {"a": 9.6, "b": 13.66, "gamma": 90.0}}}, "ground_state": {"method": "r²SCAN", "program": "dft", "energy_above_hull_meV_per_atom": 20, "magnetic_order": "antiferromagnetic", "kind_of_order_is_decided_in_this_method": false}, "notes_on_the_results": {"notes": ["Another cut of this face gives 1.15 J/m².", "The remaining notes are on the crystal's structure and ground state.", "The magnetic order is undecided, since the lowest states are too close to rank with confidence."]}, "run_times": {"this_property": ["The learned potential PET-OMat, first guess at the structure, which DFT may not use (36 atoms): 8 s on 4 vCPUs (Intel Xeon).", "The learned potential PET-OMat, screening and relaxations of candidate slabs, 4 runs: from 79 s (at most 96 atoms, 1 face) to 5.8 min (at most 112 atoms, 3 faces) on 16 vCPUs (AMD EPYC), summing to 12 min.", "r²SCAN relaxation in a fixed cell, 6 runs (72 atoms, spin-polarised, cell with vacuum): from 16 min (12 k-points, 7 steps) to 21 min (12 k-points, 6 steps) on 16 vCPUs (AMD EPYC), summing to 1.8 h.", "r²SCAN single point, 8 runs (spin-polarised): from 2.7 min (36 atoms, 240 k-points) to 17 min (72 atoms, 24 k-points, cell with vacuum) on 16 vCPUs (AMD EPYC), summing to 81 min.", "Together these used 54 vCPU-hours.", "These runs were for 5 cuts of its faces together."]}}